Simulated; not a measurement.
{"material": "Fm-3m Ag(111) on Pm-3m ThRh₃(111)", "family": "joints between two conductors", "design": {"substrate": "ThRh3", "film": "Ag", "fit": 1}, "method": "One abrupt interface between two stoichiometric slabs in vacuum, at 0 K, with the film strained to the substrate. Indices are on the axes of each space group's standard setting. Each crystal was relaxed beforehand in r²SCAN+rVV10 in VASP. The learned potential PET-MAD ranked its faces and endings, and with D3 chose the arrangement, and but for magnetic metals and some other magnets set the film's thinning and inner displacements and each slab's far face, which DFT holds as they are. r²SCAN+rVV10 in our DFT code (PAW, 480 eV, dipole correction) relaxed up to 6 Å on each side of the interface, and the same atoms of each slab alone, for up to three pairs of endings. The values are those of the pair with the highest work of separation less the cost of its two cuts, which is the potential's less what the bare slabs gain in DFT.", "check_against_measurements": {"summary": "The works were compared with published values for 30 pairs. The 6 pairs of solid elements, whose values rest on estimated surface energies, were 0.27 J/m² off (root mean square), but the 24 of a metal on a carbide, nitride or boride, mostly measured as liquid drops and then raised by 28% (the median by which the solid metals' calculated surface energies exceed their liquids' measured surface tensions), were 1.3 J/m² too high on average, and their differences hardly beat predicting none (1.15 against 1.26 J/m²). The work functions of 41 faces, nearly all of elements, were 0.31 eV off, and 0.11 eV too low on average. Works between other compounds, and the distance, are unchecked. About a fifth of the library was added after this comparison: most of its magnets, ordered alloys and semimetals, every crystal of over 24 atoms, and those with Pr, Nd or a noble gas.", "properties": {"work of separation": {"bar": "missed, with an error in a change of 1.18 J/m², against a bar of 0.45 and 1.44 for predicting no change", "least_change_taken_as_resolved": "1.45 J/m²"}, "contact potential": {"bar": "missed, with an error in a change of 0.41 eV, against a bar of 0.30 and 0.82 for predicting no change", "least_change_taken_as_resolved": "0.45 eV"}}}, "warnings": ["Nothing tests how far the two crystals would react in time, or whether this interface could be grown. Other faces, endings or oxygen contents can give very different values."], "substrate": {"formula": "ThRh3", "space_group": "Pm-3m", "lattice_lengths_A": [4.095, 4.095, 4.095], "face": "(111)", "cells_in_the_ending": 1, "outer_planes_before_relaxing": "ThRh₃, ThRh₃ at 2.4 Å", "on_the_relaxed_bare_face": "each element's outermost atom lies at a depth of 0.0 Å for Th and 0.2 Å for Rh", "bare_work_function_eV": 3.93}, "film": {"formula": "Ag", "space_group": "Fm-3m", "lattice_lengths_A": [4.083, 4.083, 4.083], "face": "(111)", "cells_in_the_ending": 1, "outer_planes_before_relaxing": "Ag, Ag at 2.4 Å", "note": "The lattice lengths are the unstrained crystal's, and the bare levels the strained film's.", "bare_work_function_eV": 4.45}, "fit": "4 cells of Ag(111) on 1 of ThRh₃(111), with [01-1] along [10-1], in 29.0 Å² and 40 atoms; the film is strained by +0.3% and +0.3% in the plane and +0.0% along its normal", "values": {"work_of_separation_J_per_m2": 2.8, "shortest_distance_across_A": 2.82, "contact_potential_eV": 0.53}, "standard_errors": {}, "definitions": {"work_of_separation_J_per_m2": "The energy to part the interface into two relaxed slabs, with the film still strained.", "shortest_distance_across_A": "The shortest distance between an atom of the substrate and one of the film.", "contact_potential_eV": "The film's work function less the substrate's, on the bare faces that join."}, "search": ["the learned potential PET-MAD, with D3's dispersion, relaxed 32 placings, and has a work of separation of 2.97 J/m² for this one", "ThRh₃ ends, before relaxing and in one cell of its face, in ThRh₃, ThRh₃ at 2.4 Å"], "other_endings": [], "bonding": "shortest distance across 2.82 Å (Ag–Rh, the film's atom first); contacts within 1.17 times their covalent radii and 0.7 Å of both atoms' shortest: Ag–Rh 31.0 per nm² at 2.82–2.94 Å, Ag–Th 10.3 per nm² at 3.11–3.12 Å", "structure": {"cell_A": [[5.791, 0.0, 0.0], [-2.896, 5.015, 0.0], [0.0, 0.0, 34.56]], "symbols": "Th Rh Rh Rh Th Rh Rh Rh Th Rh Rh Rh Th Rh Rh Rh Th Rh Rh Rh Ag Ag Ag Ag Ag Ag Ag Ag Ag Ag Ag Ag Ag Ag Ag Ag Ag Ag Ag Ag", "substrate_atoms": 20, "positions_from_the_learned_potential_A": [[-0.0, 3.34, 6.64], [4.31, 0.85, 6.81], [2.9, 3.3, 6.81], [1.49, 0.86, 6.81], [-2.89, 5.01, 9.06], [1.43, 2.52, 9.07], [-0.0, 4.99, 9.08], [-1.43, 2.52, 9.07], [2.9, 1.67, 11.41], [-1.45, 4.18, 11.41], [0.0, 1.67, 11.41], [1.45, 4.18, 11.41], [0.0, 3.35, 13.78], [4.34, 0.84, 13.75], [2.89, 3.34, 13.75], [1.45, 0.84, 13.75], [0.0, 0.01, 16.01], [1.5, 2.48, 16.13], [2.9, 0.07, 16.13], [4.28, 2.48, 16.13], [1.45, 4.18, 27.92], [0.0, 3.34, 25.56], [1.45, 2.51, 23.22], [1.44, 4.17, 20.85], [0.0, 3.34, 18.37], [-0.0, 1.67, 27.92], [4.34, 0.83, 25.56], [2.89, 5.01, 23.22], [-0.0, 1.68, 20.85], [4.31, 0.86, 18.57], [-1.45, 4.18, 27.92], [2.9, 3.34, 25.56], [4.34, 2.51, 23.22], [-1.44, 4.17, 20.85], [2.9, 3.3, 18.57], [2.89, 1.67, 27.92], [1.45, 0.83, 25.56], [-0.0, 5.01, 23.22], [2.89, 1.67, 20.93], [1.48, 0.86, 18.58]], "relaxed_positions_A": [[-0.0, 3.34, 6.64], [4.31, 0.85, 6.81], [2.9, 3.3, 6.81], [1.49, 0.86, 6.81], [-2.89, 5.01, 9.06], [1.43, 2.52, 9.07], [-0.0, 4.99, 9.08], [-1.43, 2.52, 9.07], [2.9, 1.67, 11.41], [-1.45, 4.18, 11.41], [0.0, 1.67, 11.41], [1.45, 4.18, 11.41], [-0.0, 3.34, 13.84], [4.34, 0.84, 13.73], [2.9, 3.33, 13.73], [1.46, 0.84, 13.73], [0.01, -0.0, 15.98], [1.53, 2.46, 16.14], [2.9, 0.06, 16.14], [4.29, 2.47, 16.14], [1.47, 4.17, 27.93], [0.03, 3.33, 25.57], [1.47, 2.49, 23.22], [1.44, 4.17, 20.87], [0.01, 3.34, 18.36], [0.02, 1.66, 27.93], [4.37, 0.82, 25.57], [2.92, 5.0, 23.22], [0.0, 1.68, 20.87], [4.32, 0.85, 18.58], [-1.42, 4.17, 27.93], [2.92, 3.33, 25.57], [4.37, 2.49, 23.22], [-1.43, 4.17, 20.87], [2.9, 3.31, 18.58], [2.92, 1.66, 27.93], [1.47, 0.82, 25.57], [0.02, 5.0, 23.22], [2.9, 1.67, 20.94], [1.48, 0.85, 18.58]], "largest_force_eV_per_A": 0.01}, "run_times": ["structure search with the learned potential PET-MAD and D3 (40 atoms): 61 s on 16 vCPUs (AMD EPYC).", "r²SCAN+rVV10 relaxation of a slab in our DFT code, 3 runs (20 to 40 atoms): 13 to 149 s each on 16 vCPUs (AMD EPYC).", "r²SCAN+rVV10 single point of a slab in our DFT code, 3 runs (20 to 40 atoms): 21 to 67 s each on 16 vCPUs (AMD EPYC, Intel Xeon)."]}